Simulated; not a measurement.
{"subject": "Segregation of Ni to the coincidence interface of Rh(111) with TiN(001)", "series": ["Guests at the coincidence interface of Rh(111) with TiN(001), in which the guest changes", "Ni at the interfaces of Rh (fcc), in which the other material or the faces that meet changes"], "method": "Plane-wave PAW r²SCAN, at a cutoff of 510 eV, with no spin–orbit coupling, zero-point energy or entropy. The periodic cell has 184 sites and one guest for every 1.00 nm² of the interface, 9.7 Å from its images. Its size is fixed, and its second interface, whose atoms are held, is 13.3 Å away across the Rh. The learned potential PET-MAD proposed forms at the interface from 47 starts. r²SCAN relaxed 14 of those forms, mostly the likeliest to be lowest. The perfect crystal, in a cell of 108 sites, was searched likewise. The starts had the guest both on sites and in holes, and an atom that it replaces goes to the perfect crystal. A guest beside a vacancy wasn't tried, and a large one may lie lower there. Nor was it tried on the sites of the TiN or inside that, where it may lie lower. Relaxations ran to 0.015 eV/Å, looser than the program's default, on 4 k-points with a Gaussian smearing of 0.25 eV. Each energy is a single point on 25 k-points, at a smearing of 0.15 eV, with a search for lower electronic states, extrapolated to no smearing. In those the program solves a few k-points and interpolates to the rest, which isn't its default, and the search's trials take a coarser mesh. The other cells' meshes are about as dense. The other methods are such single points on r²SCAN's lowest structures, scaled to their own volume of Rh: PBEsol (480 eV, lengths × 0.9943) and RPBE (480 eV, lengths × 1.0142). Neighbours are an element's atoms up to 1.25 times as far as its nearest. A segregation energy is a form's energy less that of the guest's lowest form in the perfect crystal, so a negative one means that the interface binds it. Whether the guest would dissolve or precipitate isn't tested.", "known_errors": "In our tests on 6 cases at interfaces, twice the area moved the lowest segregation energy by 0.04 eV on average (8% of the mean size, and at most 0.11 eV), and the change in the work of separation by 0.07 eV on average (8% of the mean size, and at most 0.18 eV). Harder searches on other potentials found a form over 0.05 eV lower, in the bulk or at the interface, in none of 20 random cases, and on the faces in 4 of 20. None of those tests had a compound wire or SiO2. ", "lab_check": "Too few measurements could be compared to pass or fail our segregation energies at interfaces. Against the only one, a loosely measured enthalpy at Al's interface with Al₂O₃, r²SCAN bound the guest too weakly, by 57% of the measured size.", "clean_interface": {"method": "r²SCAN", "surface_cells_of_wire_and_partner": [16, 11], "angle_between_their_shortest_lattice_vectors_deg": 4.3, "wire_strain_percent": 0, "partner_principal_strains_percent": [2.4, -0.8], "wire_thickness_A": 13.3, "partner_thickness_A": 8.7, "wire_atoms_in_a_full_layer": 16, "wire_atoms_added_at_the_interface": 0, "wires_outer_layers": [{"atoms": 16, "spacing_from_the_partners_first_layer_A": 2.33}], "pairs_across_the_interface": {"Rh-N": {"shortest_A": 2.12, "within_2.56_A": {"pairs_per_nm2": 5.0, "mean_A": 2.19}}, "Rh-Ti": {"shortest_A": 2.45, "within_3.62_A": {"pairs_per_nm2": 45.0, "mean_A": 2.95}}}, "work_of_separation_J_m2": 2.17, "work_of_parting_one_layer_within_the_wire_J_m2": 3.82, "found_by": "learned potentials' searches over translations and the number of the wire's atoms, with the lowest forms relaxed in r²SCAN. The orientation and termination were chosen, and the interface was kept sharp."}, "in_the_perfect_crystal": [{"form": "in place of Rh", "r²SCAN": {"site_without_the_guest": {"neighbours": "12 Rh at a mean 2.69 Å", "Voronoi_volume_A3": 13.7}, "guest_to_neighbours_A": {"Rh": [2.67, 2.67, 2.67, 2.67, 2.67, 2.67, 2.67, 2.67, 2.67, 2.67, 2.67, 2.67]}, "guest_Voronoi_volume_A3": 13.4, "largest_move_of_the_host_A": 0.02, "guest_Bader_charge_e": 0.26, "guest_Hirshfeld_moment_muB": 0.87}, "PBEsol": {"guest_Hirshfeld_moment_muB": 0.0}, "RPBE": {"guest_Hirshfeld_moment_muB": 0.0}}], "at_the_interface": [{"form": "in place of Rh, 3.5 Å from the plane", "such_places_per_nm2": 1.0, "r²SCAN": {"site_without_the_guest": {"neighbours": "12 Rh at a mean 2.68 Å", "Voronoi_volume_A3": 13.6}, "guest_to_neighbours_A": {"Rh": [2.6, 2.61, 2.62, 2.62, 2.66, 2.66, 2.67, 2.67, 2.68, 2.7, 2.7, 2.72]}, "guest_Voronoi_volume_A3": 13.3, "largest_move_of_the_host_A": 0.08, "guest_Bader_charge_e": 0.26, "guest_Hirshfeld_moment_muB": 0.8, "segregation_energy_eV": -0.18}, "PBEsol": {"guest_Hirshfeld_moment_muB": 0.0}, "RPBE": {"guest_Hirshfeld_moment_muB": 0.0}}, {"form": "in place of Rh, 3.5 Å from the plane", "such_places_per_nm2": 1.0, "r²SCAN": {"site_without_the_guest": {"neighbours": "12 Rh at a mean 2.68 Å", "Voronoi_volume_A3": 13.6}, "guest_to_neighbours_A": {"Rh": [2.57, 2.62, 2.63, 2.63, 2.65, 2.65, 2.66, 2.67, 2.67, 2.68, 2.72, 2.72]}, "guest_Voronoi_volume_A3": 13.2, "largest_move_of_the_host_A": 0.07, "guest_Bader_charge_e": 0.26, "guest_Hirshfeld_moment_muB": 0.77, "segregation_energy_eV": -0.17}}, {"form": "in place of Rh, 3.5 Å from the plane", "such_places_per_nm2": 1.0, "r²SCAN": {"site_without_the_guest": {"neighbours": "12 Rh at a mean 2.68 Å", "Voronoi_volume_A3": 13.6}, "guest_to_neighbours_A": {"Rh": [2.58, 2.62, 2.63, 2.64, 2.66, 2.66, 2.67, 2.67, 2.68, 2.7, 2.7, 2.7]}, "guest_Voronoi_volume_A3": 13.3, "largest_move_of_the_host_A": 0.06, "guest_Bader_charge_e": 0.26, "guest_Hirshfeld_moment_muB": 0.78, "segregation_energy_eV": -0.16}}, {"form": "in place of Rh, 3.5 Å from the plane", "such_places_per_nm2": 1.0, "r²SCAN": {"site_without_the_guest": {"neighbours": "12 Rh at a mean 2.68 Å", "Voronoi_volume_A3": 13.6}, "guest_to_neighbours_A": {"Rh": [2.6, 2.61, 2.62, 2.64, 2.65, 2.67, 2.68, 2.68, 2.69, 2.69, 2.69, 2.7]}, "guest_Voronoi_volume_A3": 13.3, "largest_move_of_the_host_A": 0.05, "guest_Bader_charge_e": 0.26, "guest_Hirshfeld_moment_muB": 0.79, "segregation_energy_eV": -0.15}}, {"form": "in place of Rh, 1.3 Å from the plane", "such_places_per_nm2": 1.0, "r²SCAN": {"site_without_the_guest": {"neighbours": "1 Ti at a mean 2.48 Å, 9 Rh at a mean 2.66 Å and 3 N at a mean 3.27 Å", "Voronoi_volume_A3": 13.8}, "guest_to_neighbours_A": {"Ti": [2.5], "Rh": [2.56, 2.57, 2.57, 2.58, 2.59, 2.64, 2.67, 2.68, 2.69], "N": [3.06, 3.19, 3.69]}, "guest_Voronoi_volume_A3": 13.3, "largest_move_of_the_host_A": 0.1, "guest_Bader_charge_e": -0.03, "guest_Hirshfeld_moment_muB": 0.0, "segregation_energy_eV": -0.15}}, {"form": "in place of Rh, 1.3 Å from the plane", "such_places_per_nm2": 1.0, "r²SCAN": {"site_without_the_guest": {"neighbours": "1 Ti at a mean 2.45 Å, 9 Rh at a mean 2.67 Å and 4 N at a mean 3.36 Å", "Voronoi_volume_A3": 14.0}, "guest_to_neighbours_A": {"Ti": [2.5], "Rh": [2.55, 2.57, 2.57, 2.62, 2.64, 2.66, 2.66, 2.67, 2.69], "N": [3.12, 3.39, 3.4, 3.68]}, "guest_Voronoi_volume_A3": 13.6, "largest_move_of_the_host_A": 0.12, "guest_Bader_charge_e": -0.05, "guest_Hirshfeld_moment_muB": 0.0, "segregation_energy_eV": -0.15}}, {"form": "in place of Rh, 3.4 Å from the plane (the tightest site)", "such_places_per_nm2": 1.0, "r²SCAN": {"site_without_the_guest": {"neighbours": "12 Rh at a mean 2.68 Å", "Voronoi_volume_A3": 13.6}, "guest_to_neighbours_A": {"Rh": [2.58, 2.62, 2.62, 2.63, 2.65, 2.66, 2.67, 2.67, 2.68, 2.7, 2.71, 2.72]}, "guest_Voronoi_volume_A3": 13.3, "largest_move_of_the_host_A": 0.09, "guest_Bader_charge_e": 0.26, "guest_Hirshfeld_moment_muB": 0.79, "segregation_energy_eV": -0.15}}, {"form": "in place of Rh, 3.2 Å from the plane (the roomiest site)", "such_places_per_nm2": 1.0, "r²SCAN": {"site_without_the_guest": {"neighbours": "12 Rh at a mean 2.73 Å", "Voronoi_volume_A3": 14.4}, "guest_to_neighbours_A": {"Rh": [2.63, 2.64, 2.66, 2.66, 2.68, 2.69, 2.75, 2.75, 2.76, 2.77, 2.77, 2.83]}, "guest_Voronoi_volume_A3": 14.1, "largest_move_of_the_host_A": 0.03, "guest_Bader_charge_e": 0.27, "guest_Hirshfeld_moment_muB": 0.92, "segregation_energy_eV": 0.07}}], "lowest_form": {"segregation_energy_eV": {"r²SCAN": -0.18, "PBEsol": -0.19, "RPBE": -0.16}, "agreement": "The methods agree on the sign. In r²SCAN, PBEsol and RPBE the interface binds the guest. They span 0.03 eV, or 16% of the largest."}, "cohesion": {"method": "The cell is parted between its two materials by 13 Å of vacuum, with a dipole correction, and relaxed. The change in the work of separation is the guest's energy on the faces less that in its lowest form at the interface (Rice and Wang's measure), so a positive one strengthens it and a negative one embrittles it. This is ideal brittle parting, with no plasticity, and it matters only as far as the guest gathers there. r²SCAN relaxed 4 of the potential's forms on the faces. The two materials stay joined at the cell's second interface.", "lab_check": "This sort missed its lab check, of the sign of a guest's effect on adhesion. With the guest in the lowest form that counted on either face, r²SCAN (in some cases r²SCAN+rVV10) had the right sign in 12 of 13 cases where it lowers a measured adhesion, and in 6 of 11 where it raises one (3 of 11 before we found values on oxides' faces unsound, and stopped counting them). With the guest kept on the wire's face those were 9 of 13 and 9 of 11. Most of the measurements are loose, and a bare face can be far more reactive than a real one.", "doubts": ["Some of these results are doubtful; see the notes after them."], "with_the_guest_on_the_face_of_the_wire": {"form": "in place of Rh, 2.2 Å beneath the outermost plane of the face of Rh", "r²SCAN": {"site_without_the_guest": {"neighbours": "12 Rh at a mean 2.68 Å", "Voronoi_volume_A3": 13.6}, "guest_to_neighbours_A": {"Rh": [2.6, 2.6, 2.6, 2.66, 2.67, 2.67, 2.67, 2.68, 2.68, 2.68, 2.68, 2.68]}, "guest_Voronoi_volume_A3": 13.2, "largest_move_of_the_host_A": 0.05, "guest_Bader_charge_e": 0.34, "guest_Hirshfeld_moment_muB": 1.02, "change_in_work_function_eV": -0.02, "segregation_energy_eV": -0.19}, "PBEsol": {"guest_Hirshfeld_moment_muB": 0.0}, "RPBE": {"guest_Hirshfeld_moment_muB": 0.61}, "change_in_work_of_separation_eV_per_guest": {"r²SCAN": -0.02, "PBEsol": 0.12, "RPBE": 0.08}, "at_this_coverage": {"r²SCAN": {"J_m2": 0.0, "percent_of_the_clean_work": -0.1}}, "agreement": "In PBEsol and RPBE it raises the work of separation of the interface. In r²SCAN the value is within 0.05 eV of zero. They span 0.14 eV, or 117% of the largest."}, "with_the_guest_on_the_face_of_the_other_material": {"form": "added, 1.6 Å beyond the outermost plane of the face of TiN", "r²SCAN": {"guest_to_neighbours_A": {"N": [1.79]}, "largest_move_of_the_host_A": 0.11, "guest_Bader_charge_e": -0.22, "guest_Hirshfeld_moment_muB": 0.47, "change_in_work_function_eV": 0.44, "segregation_energy_eV": 1.95}, "PBEsol": {"guest_Hirshfeld_moment_muB": 0.0}, "RPBE": {"guest_Hirshfeld_moment_muB": 0.1}, "change_in_work_of_separation_eV_per_guest": {"r²SCAN": 2.13, "PBEsol": 2.17, "RPBE": 1.85}, "at_this_coverage": {"r²SCAN": {"J_m2": 0.34, "percent_of_the_clean_work": 15.7}}, "agreement": "The methods agree on the sign. In r²SCAN, PBEsol and RPBE it raises the work of this parting, which isn't the easiest. They span 0.32 eV, or 15% of the largest."}, "notes_on_the_results": {"doubts": ["In r²SCAN, on the faces, the cell without the guest is magnetic, which may be an artefact."]}}, "structure": {"about": "The lowest form at the interface, relaxed in r²SCAN, in Å, from the guest outwards. The interface is normal to z.", "cell": [[-2.687, 9.309, 0.0], [-10.749, 0.0, 0.0], [0.408, 1.382, 21.998]], "atoms": "Ni 0.00 0.00 0.00; Rh -1.34 0.76 -2.09; Rh 1.36 0.76 -2.10; Rh 0.01 1.49 2.15; Rh -0.01 -1.55 -2.11; Rh 1.31 -0.79 2.17; Rh 1.35 2.29 0.04; Rh -2.66 -0.02 0.19; Rh -1.35 2.31 0.05; Rh 1.35 -2.32 0.01; Rh -1.33 -2.34 0.11; Rh 2.70 -0.03 0.04; Rh -1.27 -0.81 2.26; Rh -2.67 -1.56 -2.04; Rh 0.01 3.08 -2.12; Rh 2.71 -1.56 -2.11; Rh 2.64 1.51 2.29; Rh 0.06 -3.12 2.24; Rh -2.58 1.48 2.53; Rh -4.00 0.77 -1.99; Rh 1.34 -0.78 -4.29; Rh 0.00 1.54 -4.29; Rh -2.69 3.09 -2.08; Rh -1.33 -0.79 -4.33; Rh -1.34 -3.89 -2.07; Ti 0.27 0.73 4.54; Rh 2.72 3.10 -2.07; Rh 4.07 0.78 -2.04; Rh -4.00 2.31 0.29; Rh -3.99 -2.33 0.24; Rh 1.34 -3.89 -2.12; Rh -1.30 3.87 2.21; Rh 0.01 4.64 0.02; Rh 3.95 -0.83 2.29; Rh 1.34 3.84 2.28; Rh 4.05 2.32 0.14; Rh 4.04 -2.35 0.06; Rh 2.69 -3.14 2.23; Rh -2.70 -3.13 2.61; Rh -4.09 -0.78 2.61; N -0.13 -1.33 4.80; Ti 1.95 -1.77 4.44; N -1.86 1.22 4.67; Ti -2.22 -0.89 4.61; Rh 2.71 1.55 -4.23; Rh -2.67 1.54 -4.30; Rh 0.01 -3.10 -4.34; N 2.30 0.37 4.81; Rh -5.35 0.01 0.23; Rh -2.69 4.63 0.08; Rh 2.69 4.64 0.09; N 0.60 2.92 4.79; Ti -0.49 -3.44 4.61; Ti -1.44 3.29 4.58; Rh -3.98 -0.77 -4.24; Ti 2.64 2.59 4.59; Rh 1.35 3.87 -4.25; Rh 4.07 -0.77 -4.21; Rh -3.99 -3.88 -2.01; Rh 2.68 -3.10 -4.27; Rh -2.64 -3.10 -4.29; Rh -1.34 3.87 -4.31; Rh 5.42 -1.54 -2.01; Rh 3.96 3.85 2.31; Rh 4.06 -3.89 -2.10; Rh -3.97 3.84 2.59; N -2.59 -3.00 4.72; Rh -5.46 1.57 2.55; Ti 4.33 -0.02 4.61; Ti -3.95 1.67 4.68; N 1.58 -3.85 4.82; N -4.29 -0.49 4.71; Rh -5.34 3.10 -2.00; Rh 0.03 0.03 -6.51; Rh 5.30 -3.15 2.28; N 4.00 -2.15 4.85; N 0.22 0.80 6.78; Ti -0.13 -1.32 6.80; Rh 2.72 0.00 -6.38; Rh -5.32 1.56 -4.21; Rh 1.36 2.33 -6.43; N 4.75 2.05 4.69; N -3.58 3.78 4.70; Rh -1.31 2.34 -6.50; Rh 4.09 3.89 -4.20; Rh -4.01 3.88 -4.31; Rh 1.36 -2.29 -6.53; Rh -2.67 -0.02 -6.55; Rh -5.33 4.66 0.25; Rh -1.31 -2.34 -6.59; Ti -1.85 1.22 6.80; N -2.22 -0.89 6.77; Ti 3.65 -4.22 4.54; Ti 2.29 0.38 6.81; N 1.93 -1.74 6.83; N 3.02 4.64 4.83; Ti 0.60 2.91 6.80; Rh 5.43 -3.10 -4.20; N -0.51 -3.43 6.78; N -1.49 3.34 6.76; N 2.67 2.50 6.80; Rh 4.07 -2.33 -6.33; Rh 4.08 2.34 -6.33; Ti -2.59 -3.00 6.82; Rh -3.99 -2.32 -6.44; Ti 1.58 -3.85 6.80; Rh 0.03 -4.64 -6.52; Rh -4.02 2.31 -6.52; N -3.94 1.65 6.77; Ti 6.06 -2.59 4.62; Ti -4.30 -0.48 6.81; N 4.37 -0.04 6.79; Ti 4.00 -2.14 6.82; Rh -5.32 0.02 -6.36; Rh 2.69 -4.64 -6.46; Ti -5.68 4.20 4.63; Rh -2.67 -4.66 -6.53; N 0.95 5.03 6.82; Ti 4.73 2.06 6.83; Ti -3.57 3.77 6.81; Rh -1.26 0.84 -8.66; Ti 3.02 4.62 6.85; Rh 1.48 0.84 -8.79; Ti 0.22 0.77 8.91; Rh 0.07 -1.42 -8.85; N -0.15 -1.32 8.95; Rh 2.80 -1.52 -8.60; N -1.86 1.23 8.93; Ti -2.23 -0.86 8.91; N 2.30 0.37 8.97; Ti 1.94 -1.76 8.96; Rh 0.07 3.17 -8.85; Rh -2.64 -1.63 -8.87; Rh 2.75 3.13 -8.46; N 0.59 2.90 8.95; Rh 4.09 0.79 -8.48; N 6.08 -2.58 6.80; Rh 5.42 -4.65 -6.33; Ti -0.52 -3.41 8.90; Rh -2.61 3.11 -8.66; Ti -1.49 3.32 8.87; Ti 2.66 2.49 8.95; Rh -3.97 0.74 -8.85; Rh 1.40 -3.77 -8.87; Rh -1.28 -3.96 -8.82; N -5.65 4.19 6.79; N -2.59 -3.00 8.95; Ti -3.94 1.66 8.89; N 1.56 -3.86 8.95; N -4.30 -0.46 8.95; Ti 4.37 -0.04 8.95; N 4.01 -2.17 8.99; Rh 4.09 -3.85 -8.48; Rh 5.40 -1.53 -8.52; Ti 0.95 5.03 8.96; N -3.57 3.77 8.93; N 4.73 2.08 8.96; Rh -4.08 -3.87 -8.71; N 3.03 4.61 9.00; Rh -5.39 3.08 -8.82; N -0.19 -0.64 -10.98; Ti 0.12 1.50 -10.94; Ti 1.86 -0.98 -10.91; Ti 6.08 -2.59 8.95; Ti -2.28 -0.10 -10.94; N 2.22 1.09 -10.92; Ti -0.57 -2.71 -10.96; Ti -5.65 4.18 8.93; N -1.50 3.33 10.90; N 1.51 -3.18 -10.96; N -2.63 -2.23 -10.99; N 0.52 3.61 -10.94; Ti 2.59 3.24 -10.86; Ti 4.37 0.67 -10.86; N -4.34 0.29 -10.97; N 4.37 -0.05 10.99; Ti -3.94 2.41 -10.94; Ti 3.57 -3.49 -10.85; Ti -4.68 -1.88 -10.89; N -0.93 -4.78 -10.99; Ti -2.96 -4.42 -10.94; Ti 1.14 -5.32 -10.95; N -6.03 2.82 -10.94; N 5.69 -3.95 -10.95"}, "run_times": ["relaxations with the learned potential PET-MAD, which propose the guest's sites, 3 runs (108 to 184 atoms): 105 to 279 s each on 16 vCPUs (AMD EPYC, Intel Xeon).", "r²SCAN relaxation (108 atoms): 135 s on 8 vCPUs (AMD EPYC).", "r²SCAN relaxation, 11 runs (108 to 184 atoms): 313 to 989 s each on 16 vCPUs (AMD EPYC, Intel Xeon, Intel Xeon 6975P-C).", "r²SCAN single point, with a search for lower electronic states, in the DFT code, 2 runs (108 to 184 atoms): 35 to 170 s each on one H200.", "r²SCAN single point, with a search for lower electronic states, in the DFT code, 2 runs (108 to 184 atoms): 648 to 2,589 s each on 16 vCPUs (AMD EPYC, Intel Xeon).", "PBEsol stresses of the perfect crystal, for its lattice, in the DFT code (1 atoms): 6 s on 16 vCPUs (AMD EPYC).", "PBEsol single point, with a search for lower electronic states, in the DFT code (108 atoms): 314 s on 16 vCPUs (AMD EPYC).", "PBEsol single point, with a search for lower electronic states, in the DFT code, 4 runs (108 to 185 atoms): 25 to 61 s each on one H100.", "RPBE stresses of the perfect crystal, for its lattice, in the DFT code (1 atoms): 5 s on 16 vCPUs (AMD EPYC).", "RPBE single point, with a search for lower electronic states, in the DFT code (108 atoms): 574 s on 16 vCPUs (AMD EPYC).", "RPBE single point, with a search for lower electronic states, in the DFT code, 3 runs (108 to 184 atoms): 24 to 46 s each on one H200.", "r²SCAN relaxation, 9 runs (184 to 185 atoms): 18 to 136 s each on one H100.", "r²SCAN single point, with a search for lower electronic states, in the DFT code, 11 runs (184 to 185 atoms): 44 to 222 s each on one H100.", "PBEsol single point, with a search for lower electronic states, in the DFT code, 2 runs (184 atoms): 29 to 42 s each on one H200.", "RPBE single point, with a search for lower electronic states, in the DFT code, 3 runs (184 to 185 atoms): 41 to 96 s each on one H100.", "r²SCAN relaxation (184 atoms): 18 s on one H200.", "r²SCAN relaxation, in which at least one calculation stopped for want of memory, 3 runs: 507 to 697 s each on 16 vCPUs (AMD EPYC, Intel Xeon).", "r²SCAN relaxation, 3 runs (184 to 185 atoms): 671 to 1,238 s each on 32 vCPUs (AMD EPYC)."]}